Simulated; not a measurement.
{"formula": "Tl8NpS6", "space_group": "R-3", "property": "band gap", "method": {"name": "HSE06, without phonons or spin–orbit coupling", "program": "dft", "known_error": "We have no test on such magnets, and in our tests on four magnetic dioxides of actinides HSE06 missed the measured gap by 0.3 eV on average."}, "notes": ["Whether the gap is direct is judged in the zone of the magnetic cell, which is twice as large as the crystal's primitive cell and folds its bands.", "Spin–orbit coupling, which is left out, splits a partly filled f shell, and may change this gap markedly.", "The remaining notes are on the crystal's structure and ground state.", "A partly filled 5f shell has several states in r²SCAN, and a calculation can end in one that is up to 0.1 eV per atom above the lowest, with another gap and another ranking of the magnetic orders.", "The ground state's moments on neptunium are the spins alone, without the orbital moments that spin–orbit coupling brings. The real moments on neptunium, and their order, may be quite different, or they may vanish.", "r²SCAN puts the filled 5f levels of neptunium too high and the empty ones too low, so the real gap may be much wider than r²SCAN's.", "r²SCAN+rVV10 can choose the wrong magnetic order, or give one to a crystal that really has none."], "values": {"band_gap_eV": 1.75, "gap_type": "indirect", "least_direct_gap_eV": 1.8, "band_gap_with_spin_orbit_eV": null}, "structure": {"cell": {"a": 7.421, "c": 27.351}, "sites": [["Tl", "6c", 0, 0, 0.3307], ["Tl", "18f", 0.004, 0.3196, 0.2154], ["Np", "3a", 0, 0, 0], ["S", "18f", 0.0184, 0.3001, 0.0603]], "relaxed_in": "r²SCAN+rVV10", "starting_structure": "a calculated one from the Alexandria database"}, "ground_state": {"method": "r²SCAN+rVV10", "program": "dft", "energy_above_hull_meV_per_atom": 31, "band_gap_eV": 1.27, "band_gap_with_spin_orbit_eV": 1.22, "magnetic_order": "antiferromagnetic"}, "notes_on_the_results": {"notes": ["HSE06 with spin–orbit coupling isn't set up here for magnets. The change that the coupling makes in r²SCAN+rVV10 would leave a gap of 1.70 eV, but what it does to this partly filled shell there needn't hold in HSE06."]}, "run_times": {"this_property": ["HSE06 single point with band energies, 2 runs (30 atoms, 8 k-points, bands at 5 k-points, spin-polarised): 19 to 25 min each on 32 vCPUs (Intel Xeon).", "PBEsol+U single point, 2 runs (30 atoms, 4 k-points, spin-polarised): 80 s to 11 min each on 4 vCPUs (Intel Xeon).", "PBEsol+U search for the lowest filling of the orbitals (30 atoms, 4 k-points, spin-polarised, light settings): 11 min on 4 vCPUs (Intel Xeon).", "Together these used 25 vCPU-hours."]}}